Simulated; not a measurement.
{"formula": "BaCdPuO5", "space_group": "C2/c", "property": "band gap", "method": {"name": "HSE06, without phonons or spin–orbit coupling", "program": "dft", "known_error": "We have no test on such magnets, and in our tests on four magnetic dioxides of actinides HSE06 missed the measured gap by 0.3 eV on average."}, "notes": ["Whether the gap is direct is judged in the zone of the magnetic cell, which is twice as large as the crystal's primitive cell and folds its bands.", "Spin–orbit coupling, which is left out, splits a partly filled f shell, and may change this gap markedly.", "The remaining notes are on the crystal's structure and ground state.", "A partly filled 5f shell has several states in r²SCAN, and a calculation can end in one that is up to 0.1 eV per atom above the lowest, with another gap and another ranking of the magnetic orders.", "r²SCAN puts the filled 5f levels of plutonium too high and the empty ones too low, so the real gap may be much wider than r²SCAN's, as it was by 1.5 to 2 eV in our tests of three dioxides.", "r²SCAN can choose the wrong magnetic order, or give one to a crystal that really has none."], "caution": "The crystal's structure or ground state is in some doubt; see the notes after the results.", "values": {"band_gap_eV": 2.55, "gap_type": "direct", "least_direct_gap_eV": 2.55, "band_gap_with_spin_orbit_eV": null}, "structure": {"cell": {"a": 7.645, "b": 10.089, "c": 8.218, "beta": 116.98}, "sites": [["Ba", "4e", 0, 0.0685, 0.25], ["Cd", "4e", 0, 0.455, 0.25], ["Pu", "4c", 0.25, 0.25, 0], ["O", "4e", 0, 0.7997, 0.25], ["O", "8f", 0.0754, 0.297, 0.1053], ["O", "8f", 0.2326, 0.0519, 0.0757]], "relaxed_in": "r²SCAN", "starting_structure": "a calculated one from the Alexandria database"}, "ground_state": {"method": "r²SCAN", "program": "dft", "energy_above_hull_meV_per_atom": 95, "band_gap_eV": 0.95, "band_gap_with_spin_orbit_eV": 0.71, "magnetic_order": "antiferromagnetic"}, "notes_on_the_results": {"notes": ["HSE06 with spin–orbit coupling isn't set up here for magnets. The change that the coupling makes in r²SCAN would leave a gap of 2.31 eV, but what it does to this partly filled shell there needn't hold in HSE06.", "The remaining notes are on the crystal's structure and ground state.", "The ground state's moments on plutonium are the spins alone, without the orbital moments that spin–orbit coupling brings. The real moments on plutonium, and their order, may be quite different, or they may vanish.", "The ground state's band edges weren't searched for again with spin–orbit coupling, so its gap with that may be too wide."]}, "run_times": {"this_property": ["HSE06 single point with band energies, 2 runs (32 atoms, 18 k-points, bands at 9 k-points, spin-polarised): 24 to 26 min each on 32 vCPUs (Intel Xeon).", "PBEsol+U single point, 2 runs (32 atoms, 6 k-points, spin-polarised): 56 to 81 s each on 4 vCPUs (Intel Xeon).", "PBEsol+U search for the lowest filling of the orbitals (32 atoms, 6 k-points, spin-polarised, light settings): 4.5 min on 4 vCPUs (Intel Xeon).", "Together these used 27 vCPU-hours."]}}